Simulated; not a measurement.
{"formula": "Ti2CoGa3", "space_group": "P6_3/mmc", "property": "magnetocrystalline anisotropy and orbital moments", "method": {"name": "r²SCAN with spin–orbit coupling, in the projected form, by second variation, summed by tetrahedra", "program": "dft", "known_error": "On 20 ferromagnetic metals in our tests, given their measured structures and orders, it had the measured easy direction for 16 and the anisotropy constant within a factor of two for 10, but another order can reverse its sign. r²SCAN has no unique form for spins that can tilt. On 60 random magnets with small cells, in the DFT code but with smearing, older PAW data and coarser k-meshes, the spin–orbit part in its multicollinear form, which we trust less, differed from the projected form's by a median of 21%, and had the other sign for 6. In the projected form, second variation came within 10% of self-consistent runs for 56 of the 58 of those that had both."}, "notes": ["The anisotropy field is 2K/M, the magnetic hardness is √(K/μ₀M²), and the bound on the energy product is for a coercivity as large as that field.", "The anisotropy is for 0 K, and includes the dipolar energy. We haven't tested the orbital moments against measurements.", "The remaining notes are on the crystal's structure and ground state.", "r²SCAN puts the magnetic metals Cr, Fe and Co too low in energy beside many of their compounds, so one that has been made can seem unstable, most of all where that element is among its competing phases.", "r²SCAN can give a metal moments that are too large, or that the real one lacks, and can choose the wrong order."], "structure": {"cell": {"a": 5.041, "c": 7.834}, "sites": [["Ti", "4f", "1/3", "2/3", 0.0626], ["Co", "2a", 0, 0, 0], ["Ga", "6h", 0.8314, 0.6628, 0.25]], "relaxed_in": "r²SCAN", "starting_structure": "a calculated one from the Alexandria database"}, "values": {"anisotropy_constant_MJ_per_m3": 0.14, "anisotropy_energy_meV_per_magnetic_atom": 0.025, "easy_axis": "c", "direction_is_clear_of_the_k_point_error": true, "anisotropy_field_T": 0.93, "magnetic_hardness_parameter": 1.12, "bound_on_the_energy_product_kJ_per_m3": 28, "spin_magnetisation_T": 0.37, "orbital_moments_μB": {"spins along c": {"Ti": 0.0, "Co": 0.055}, "spins along a": {"Ti": -0.007, "Co": 0.051}}}, "ground_state": {"method": "r²SCAN", "program": "dft", "energy_above_hull_meV_per_atom": 52, "magnetic_order": "ferromagnetic"}, "notes_on_the_results": {"notes": ["Spin–orbit coupling is added to the collinear state by second variation. In r²SCAN the spin moments within atomic spheres are Ti 0.78, Co 1.02, Ga −0.04 μB. The magnetic atoms are taken to be those of Ti and Co.", "The easy axis is c. Spins at right angles to it, along a, cost 0.0248 meV per magnetic atom more, so K = 0.138 MJ/m³, to within about 0.008 from the k-points and how they are summed.", "In meV per magnetic atom, the energy along a less that along c is made of +0.0279 from spin–orbit coupling in second variation with smearing, −0.0005 from removing the smearing and −0.0026 from the dipolar fields between the atoms (without a sample's shape). Half the change in each element's spin–orbit energy is Ti −0.0033, Co +0.0229, Ga +0.0077. That splits what two elements cause together equally between them, and would add up to the first part if second order were exact.", "Orbital moments are means over a site's atoms, projected on orthogonalised (Löwdin) atomic orbitals, in second variation, and positive where parallel to the atom's spin.", "The dipolar part is summed over the spin density of the run without spin–orbit coupling. It leaves out each atom's field on itself, taking an atom to be all the points that lie nearest to it. With touching spheres as the atoms, it would be −0.0024 meV per magnetic atom, in place of −0.0026.", "In its projected form, r²SCAN sees the spin density only along the direction that is being tested, so a tilt of the spins away from that direction has no exchange field.", "The finest k-mesh has 2,560 points. The directions' energies are summed on it by tetrahedra, which have no smearing but converge more slowly with the k-mesh. The density, the spin and orbital moments and the elements' shares have a Gaussian smearing of 0.1 eV. The PAW data and the cutoff, of 561 eV, are the defaults of the DFT code."]}, "run_times": {"this_property": ["r²SCAN single point (12 atoms, 320 k-points, spin-polarised): 67 s on 4 vCPUs (Intel Xeon).", "NumPy and SciPy, dipolar sum over the spin density: 17 s on 4 vCPUs (Intel Xeon).", "r²SCAN single point with force-theorem magnetic anisotropy, continued from the converged state (12 atoms, 320 k-points, 2,560-point k-mesh for the non-self-consistent bands, spin-polarised): 8.6 min on 4 vCPUs (Intel Xeon).", "Together these used 40 vCPU-minutes."]}}